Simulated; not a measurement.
{"formula": "Ca8Si11", "space_group": "Imm2", "property": "relaxed structure and formation energy", "method": {"name": "r²SCAN", "program": "dft", "known_error": "On alloys and other crystals with few anions or none in our tests, it missed measured formation enthalpies by 0.05 eV per atom and volumes by 1.5% on average. Its competing phases and elements may have used any of our builds. Put on one zero, their energies agreed within 0.13 meV per atom in nine of ten, but about one magnetic run in fifty ended in another state."}, "notes": ["A learned potential took the relaxation's first steps, and DFT finished it. No distortion of lower symmetry was looked for, except any that an order of spins or orbitals brings, so the crystal may be unstable against one.", "The hull is built from a list of measured and predicted phases of these elements, in the same method. Most of those were relaxed by a learned potential and then loosely by DFT, which in a few left the potential's cell as it was.", "The states at the Fermi level are averaged over about 0.1 eV.", "A label such as Ca1 counts that element's sites, in the structure's order.", "The formation energy is relative to fcc Ca and diamond Si.", "Our list of phases has no other structure of this formula, so none was compared."], "structure": {"cell": {"a": 4.434, "b": 7.831, "c": 24.488}, "sites": [["Ca", "2a", 0, 0, 0], ["Ca", "2a", 0, 0, 0.2706], ["Ca", "2b", 0, 0.5, 0.0021], ["Ca", "2b", 0, 0.5, 0.2737], ["Ca", "4d", 0, 0.249, 0.1426], ["Ca", "4d", 0, 0.2495, 0.8693], ["Si", "2a", 0, 0, 0.3984], ["Si", "2a", 0, 0, 0.5904], ["Si", "2a", 0, 0, 0.687], ["Si", "2b", 0, 0.5, 0.4024], ["Si", "2b", 0, 0.5, 0.6819], ["Si", "4d", 0, 0.2455, 0.4569], ["Si", "4d", 0, 0.2524, 0.7423], ["Si", "4d", 0, 0.277, 0.5533]], "relaxed_in": "r²SCAN", "before_relaxation": {"source": "a guess, made by putting other elements into another crystal's structure, and relaxing or resizing it with learned potentials", "space_group": "Imm2", "cell": {"a": 4.46, "b": 7.797, "c": 24.298}, "sites": [["Ca", "2a", 0, 0, 0], ["Ca", "2a", 0, 0, 0.2687], ["Ca", "2b", 0, 0.5, 0.0024], ["Ca", "2b", 0, 0.5, 0.2729], ["Ca", "4d", 0, 0.2472, 0.1418], ["Ca", "4d", 0, 0.2496, 0.8693], ["Si", "2a", 0, 0, 0.3977], ["Si", "2a", 0, 0, 0.5904], ["Si", "2a", 0, 0, 0.6869], ["Si", "2b", 0, 0.5, 0.4018], ["Si", "2b", 0, 0.5, 0.6803], ["Si", "4d", 0, 0.2444, 0.4567], ["Si", "4d", 0, 0.2529, 0.7421], ["Si", "4d", 0, 0.2799, 0.5533]]}}, "values": {"formation_energy_eV_per_atom": -0.493, "energy_above_hull_meV_per_atom": 33, "cohesive_energy_eV_per_atom": 4.07, "band_gap_eV": 0.0, "states_at_fermi_level_per_eV_per_atom": 0.39, "unenhanced_sommerfeld_coefficient_mJ_per_K2_per_mol_of_atoms": 0.92, "density_g_per_cm3": 2.46, "volume_Å3_per_atom": 22.38, "magnetic_order": "none", "dimensions_of_bonding": 3, "is_polar": true, "nearest_neighbours_Å": {"Si–Si": 2.35, "Ca–Si": 3.03}, "neighbours": {"Ca1": "10 Si (4 at 3.11, 4 at 3.16 and 2 at 3.26 Å)", "Ca2 and Ca6": "7 Si at 3.03 to 3.13 Å and 8 Ca at 3.69 to 3.92 Å", "Ca3": "12 Si at 3.10 to 3.37 Å and 2 Ca at 3.80 Å", "Ca4": "7 Si (6 at 3.07 and 1 at 3.15 Å) and 6 Ca (2 at 3.76 and 4 at 3.77 Å)", "Ca5": "10 Si at 3.11 to 3.30 Å and 6 Ca at 3.69 to 4.00 Å", "Si1, Si4 and Si7": "2 Si at 2.40 to 2.44 Å (107 to 112° apart) and 7 Ca at 3.03 to 3.37 Å", "Si2": "3 Si (2 at 2.35 and 1 at 2.36 Å) and 6 Ca (2 at 3.10 and 4 at 3.23 Å)", "Si3 and Si6": "3 Si at 2.36 to 2.40 Å and 6 Ca at 3.07 to 3.16 Å", "Si5 and Si8": "2 Si at 2.35 to 2.44 Å (105 to 107° apart) and 6 Ca at 3.10 to 3.35 Å"}, "lowest_mixture_of_other_formulas": [{"formula": "Ca3Si4", "space_group": "P6_3/m", "share_of_atoms": 0.921, "formation_energy_eV_per_atom": -0.534, "structure_is_from": "the Materials Project"}, {"formula": "CaSi2", "space_group": "R-3m", "share_of_atoms": 0.079, "formation_energy_eV_per_atom": -0.431, "structure_is_from": "the Materials Project"}], "energy_above_that_mixture_meV_per_atom": 33}, "notes_on_the_results": {"notes": ["The relaxed crystal is itself among the listed phases, one built by analogy with a form of Yb₈Si₁₁.", "No lower state came from starting with parallel or opposed spins."]}, "run_times": {"relaxation_and_ground_state": ["The learned potential PET-MAD, first guess at the structure, which DFT may not use (19 atoms): 42 s on 4 vCPUs (AMD EPYC).", "r²SCAN single point, 2 runs (19 atoms): 27 s (96 k-points, light settings) and 30 s (25 k-points, spin-polarised) on 4 vCPUs (AMD EPYC).", "r²SCAN single point, 12 runs (19 atoms): from 13 s (96 k-points, spin-polarised, light settings) to 22 s (240 k-points) on 16 vCPUs, summing to 3.2 min.", "r²SCAN relaxation (19 atoms, 96 k-points, 6 steps): 17 s on 16 vCPUs (AMD EPYC).", "r²SCAN single point with band energies (19 atoms, 135 k-points, bands at 93 k-points): 27 s on 16 vCPUs (AMD EPYC).", "Together these used 70 vCPU-minutes."]}}